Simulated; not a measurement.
{"formula": "OsAsS", "space_group": "P2_1/c", "property": "relaxed structure and formation energy", "method": {"name": "r²SCAN", "program": "our DFT code", "known_error": "On compounds other than oxides and halides in our tests, it missed measured formation enthalpies by 0.06 eV per atom and volumes by 1.6% on average. Its competing phases and elements may have used any of our builds. Put on one zero, their energies agreed within 0.13 meV per atom in nine of ten, but about one magnetic run in fifty ended in another state."}, "notes": ["A learned potential took the relaxation's first steps, and DFT finished it. No distortion of lower symmetry was looked for, except any that an order of spins or orbitals brings, so the crystal may be unstable against one.", "The values with spin–orbit coupling rest on a further run, with no atom moved. All the others leave it out. In our tests on six compounds, our DFT code and VASP differed by 0.01 eV per atom on average in the coupling's effect on the formation energy.", "The hull is built from a list of measured and predicted phases of these elements, in the same method. Most of those were relaxed by a learned potential and then loosely by DFT, which in a few left the potential's cell as it was.", "In our tests the cohesive energies of 22 transition metals missed by 0.4 eV per atom on average, and a compound carries its elements' errors in proportion.", "Our list of phases has no other structure of this formula, so none was compared.", "The relaxed crystal is itself among the listed phases, one from the Materials Project.", "The gap in r²SCAN is typically 20 to 30% too narrow, by our tests.", "With spin–orbit coupling a gap in r²SCAN is usually too narrow, so it needn't be nearer the real one than the gap without."], "structure": {"cell": {"a": 5.95, "b": 5.917, "c": 5.996, "beta": 111.15}, "sites": [["Os", "4e", 0.2166, 0.0053, 0.204], ["As", "4e", 0.3506, 0.6268, 0.1264], ["S", "4e", 0.1562, 0.1272, 0.8147]], "relaxed_in": "r²SCAN", "before_relaxation": {"source": "a calculated one from the Materials Project", "space_group": "P2_1/c", "cell": {"a": 5.951, "b": 5.917, "c": 5.998, "beta": 111.08}, "sites": [["Os", "4e", 0.2169, 0.0051, 0.2041], ["As", "4e", 0.3509, 0.6273, 0.1261], ["S", "4e", 0.1562, 0.1271, 0.8146]]}}, "values": {"formation_energy_eV_per_atom": -0.439, "energy_above_hull_meV_per_atom": 0, "cohesive_energy_eV_per_atom": 5.09, "band_gap_eV": 1.27, "gap_is_direct": false, "least_direct_gap_eV": 1.54, "density_g_per_cm3": 10.03, "volume_Å3_per_atom": 16.4, "magnetic_order": "none", "formation_energy_with_spin_orbit_eV_per_atom": -0.424, "band_gap_with_spin_orbit_eV": 1.16, "least_direct_gap_with_spin_orbit_eV": 1.45, "dimensions_of_bonding": 3, "is_polar": false, "nearest_neighbours_Å": {"Os–S": 2.32, "As–S": 2.41}, "neighbours": {"Os": "3 S (1 at 2.32 and 2 at 2.34 Å), 3 As (1 at 2.48, 1 at 2.49 and 1 at 2.51 Å) and 1 Os at 2.84 Å [OsS₃As₃ octahedron, angles 77 to 105°]", "As": "1 S at 2.41 Å and 3 Os (1 at 2.48, 1 at 2.49 and 1 at 2.51 Å)", "S": "3 Os (1 at 2.32 and 2 at 2.34 Å) and 1 As at 2.41 Å"}, "lowest_mixture_of_other_formulas": [{"formula": "OsAs2", "space_group": "Pnnm", "share_of_atoms": 0.5, "formation_energy_eV_per_atom": -0.282, "structure_is_from": "the Materials Project"}, {"formula": "OsS2", "space_group": "Pa-3", "share_of_atoms": 0.5, "formation_energy_eV_per_atom": -0.496, "structure_is_from": "the Materials Project"}], "energy_above_that_mixture_meV_per_atom": -50}, "measured": ["Measured: band gap 1.3 eV.", "Measured: density 10.07 g/cm³ (arsenopyrite type, 298 K, X-ray density).", "Measured: density 10.03 g/cm³ (arsenopyrite type, 298 K, X-ray density).", "Measured: optical gap 1.3 eV (298 K, approximate value, diffuse reflectance).", "Measured: optical gap 1.3 eV (298 K, approximate, diffuse reflectance)."], "notes_on_the_results": {"notes": ["Through its 3 S, Os shares an edge with 1 Os, and corners with 4 Os (Os–S–Os 123 to 126°). That count leaves out As.", "The formation energy is relative to hcp Os, black As (not its usual form) and orthorhombic S₈.", "No moments survive from a start with parallel spins.", "The band gap is indirect, from a point near k = (0.16, 0.35, 0.15) to Γ. The least direct gap lies at a point near k = (0.17, 0.29, 0.04). Here k is in the reciprocal axes of the conventional cell."]}, "run_times": {"relaxation_and_ground_state": ["Our DFT code, r²SCAN single point, 3 runs (12 atoms): from 6 s (36 k-points) to 20 s (192 k-points) on 4 vCPUs, summing to 40 s.", "Our DFT code, r²SCAN relaxation (12 atoms, 48 k-points, 6 steps): 16 s on 4 vCPUs (Intel Xeon).", "Our DFT code, r²SCAN single point with band energies (12 atoms, 48 k-points, bands at 124 k-points): 8 s on 16 vCPUs (AMD EPYC).", "Our DFT code, r²SCAN single point with band energies, 2 runs (12 atoms, 48 k-points): 11 s (bands at 30 k-points) and 15 s (bands at 52 k-points) on 4 vCPUs.", "Our DFT code, r²SCAN+SOC single point with band energies, 2 runs (12 atoms, 36 k-points): 7 s (bands at 15 k-points) and 11 s (with a search for the band edges over many further k-points) on 16 vCPUs (AMD EPYC).", "Together these used 12 vCPU-minutes."]}}